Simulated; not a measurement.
{"formula": "Nb6MoRu", "space_group": "Pm-3", "property": "Bader charges", "method": {"name": "r²SCAN, with Bader's analysis of the density", "program": "our DFT code", "known_error": "In our tests on over 100 crystals, our DFT code's and VASP's mean charges of an element differed by 0.01 e in the median, and by about 0.3 e at most, in perchlorates, where our DFT code's match a calculation with all the electrons."}, "notes": ["A Bader charge is not an oxidation state: in a salt it's usually smaller, and in an alloy it also counts how the atoms share the space.", "Our own script averages the atoms' charges, and gives any maximum of the density on a bond between two like atoms of a non-metal or metalloid to those atoms.", "Electrons between the atoms, as in an electride, count as an atom's unless the density has a maximum there."], "caution": "The crystal's structure or ground state is in some doubt; see the notes after the results.", "structure": {"cell": {"a": 5.175}, "sites": [["Nb", "6f", 0.2515, 0, 0.5], ["Mo", "1a", 0, 0, 0], ["Ru", "1b", 0.5, 0.5, 0.5]], "relaxed_in": "r²SCAN", "starting_structure": "a calculated one from the Alexandria database"}, "values": {"mean_charges_e": {"Nb": 0.47, "Mo": -1.04, "Ru": -1.75}, "mean_basin_volumes_Å3": {"Nb": 16.0, "Mo": 20.6, "Ru": 21.9}}, "ground_state": {"method": "r²SCAN", "program": "our DFT code", "energy_above_hull_meV_per_atom": 76, "magnetic_order": "none"}, "notes_on_the_results": {"notes": ["The remaining notes are on the crystal's structure and ground state.", "The crystal lies 76 meV per atom above another structure of this formula, one from Alexandria in space group I4/mmm."]}, "run_times": {"this_property": ["Our DFT code, r²SCAN single point with Bader charges (8 atoms, 686 k-points): 17 s on 4 vCPUs (Intel Xeon)."]}}